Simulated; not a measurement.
{"formula": "Ba4AsPO", "space_group": "Cmcm", "property": "orbital make-up of the electronic states", "method": {"name": "r²SCAN+rVV10, with Löwdin's projections of the states", "program": "our DFT code", "known_error": "In our tests on 61 crystals, our DFT code and VASP agreed within 0.05 eV on a centre and 1 point on a share nine times in ten, but another choice of orbitals often changes a share by 10 to 60% of itself, and typically moves a centre by 0.1 eV, or by 0.3 for an early metal's d and 0.7 for a metal's p."}, "notes": ["Our DFT code projects the states on free atoms' orbitals, made orthogonal by Löwdin's method, and our own script averages over energy, so counts and shares are approximate.", "A shell's centre is the mean energy of the middle 80% of its filled states, over all its element's atoms, and its marks are the means around their 10% and 90% points. Its count includes its share of the bonds, so a formally empty shell has one too.", "What a shell has below the lowest energy that is counted, as in the 2s bands of N, O and F, is left out, so its count can be short.", "Energies are from the valence-band top, and states are counted down to −12 eV, or −17 for Ba 5p and As 4s. A shell may have gaps between its marks, so its centre is a mean and needn't be a level. Weight in a distant band can pull a mark far out, and the centre too.", "The shares of the highest filled and the lowest empty state are means over any states that are degenerate with them. Those within 0.3 eV can differ, since a flatter band nearby can outweigh that state.", "The rest of the states lies in shells that aren't named, such as most elements' outer s, or in no orbital, as between the atoms. Most metals' empty p shells aren't projected on, so their neighbours' counts and shares take in part of that weight.", "The empty d shell of Ba is projected on for the shares, and not for the counts.", "The d shell of Ba is wide enough to take in part of the neighbours' states, so its weight in the filled states can be too high.", "These states are calculated without spin–orbit coupling, which would split Ba 5p."], "caution": "The crystal's structure or ground state is in some doubt; see the notes after the results.", "values": {"filled_shells": {"Ba 5p": {"electrons_per_atom": 5.9, "centre_eV": -13.12, "lower_mark_eV": -13.7, "upper_mark_eV": -12.2}, "As 4s": {"electrons_per_atom": 1.8, "centre_eV": -8.8, "lower_mark_eV": -9.4, "upper_mark_eV": -8.7}, "As 4p": {"electrons_per_atom": 4.9, "centre_eV": -0.84, "lower_mark_eV": -1.4, "upper_mark_eV": -0.3}, "P 3p": {"electrons_per_atom": 4.8, "centre_eV": -0.85, "lower_mark_eV": -1.4, "upper_mark_eV": -0.4}, "O 2p": {"electrons_per_atom": 5.3, "centre_eV": -2.78, "lower_mark_eV": -3.4, "upper_mark_eV": -1.7}}, "shares_within_0.3_eV_of_the_valence_band_top_percent": {"As 4p": 48, "P 3p": 32, "Ba 5d": 12, "O 2p": 1, "the rest": 6}, "shares_within_0.3_eV_of_the_conduction_band_bottom_percent": {"Ba 5d": 90, "As 4p": 3, "P 3p": 3, "the rest": 4}, "shares_of_the_highest_filled_state_percent": {"As 4p": 50, "P 3p": 44, "the rest": 5}, "shares_of_the_lowest_empty_state_percent": {"Ba 5d": 96, "the rest": 4}}, "structure": {"cell": {"a": 7.232, "b": 17.072, "c": 7.236}, "sites": [["Ba", "4c", 0, 0.0708, 0.25], ["Ba", "4c", 0, 0.4232, 0.25], ["Ba", "8d", 0.25, 0.25, 0], ["As", "4c", 0, 0.6135, 0.25], ["P", "4c", 0, 0.8847, 0.25], ["O", "4c", 0, 0.2551, 0.25]], "relaxed_in": "r²SCAN+rVV10", "starting_structure": "a calculated one from the Alexandria database"}, "ground_state": {"method": "r²SCAN+rVV10", "program": "our DFT code", "energy_above_hull_meV_per_atom": 8, "magnetic_order": "none"}, "notes_on_the_results": {"notes": ["The highest energy at which Ba 5p holds most of the states is −11.96 eV, and the next band begins 2.85 eV above that.", "The remaining notes are on the crystal's structure and ground state.", "At its size, the gap in r²SCAN+rVV10 is typically 20 to 40% too narrow, by our tests, and can be under half the real one."]}, "run_times": {"this_property": ["Our DFT code, r²SCAN+rVV10 single point with density of states, 2 runs (14 atoms, 4×4×4 k-mesh, 648-point k-mesh for the density of states): 49 to 52 s each on 16 vCPUs (AMD EPYC).", "Of these, the runs added for the analysis of the shells (methods run: r²SCAN+rVV10) used 14 vCPU-minutes.", "Of these, the runs added for the analysis of the band edges (methods run: r²SCAN+rVV10) used 13 vCPU-minutes.", "A calculation may also rest on runs that weren't added for it."]}}